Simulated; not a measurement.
{"fragment": "HCOOH", "formula": "CH2O2", "covered_by": "(CH3)3CN*, 5 in the cell, or 3.0 a nm²", "face": "Mo(321)", "about": "Part of a network of reactions for the thermal atomic layer deposition of Mo on itself. The slab was cut from the crystal at rev-vdW-DF2's lattice (a = 3.149 Å), and is 8.2 Å thick, with its lowest 45% of atoms held. It has narrow (110) terraces, between close-packed steps. In rev-vdW-DF2's tests of this slab with Cl, CO and an adatom, a finer k-mesh than the energies' moved an energy of adsorption by up to 0.02 eV (0.9%), a wider cell (where the site was the same) by 0.010 eV (0.5%), and more held layers by 0.007 eV (0.4%), where the percentages are of those energies' mean size.", "method": "Plane-wave PAW DFT in our DFT code. rev-vdW-DF2 made the structures and vibrations, from starts that learned potentials proposed, and r²SCAN+rVV10, optB88-vdW and RPBE are single points on those structures. optB88-vdW is close kin to rev-vdW-DF2, so their agreement shows little. RPBE has no dispersion, so it binds large fragments too weakly, to the slab and to each other. A star marks what is adsorbed. Energies are electronic, with no zero-point energy unless they say so. PET-MAD ran with D3 dispersion. The slab is Mo99, with its lowest 45 atoms held, in a cell of 1.67 nm² by 27.5 Å, with a dipole correction. Its k-mesh is 2×2 shifted for structures and 2×2 shifted for energies, which are extrapolated from a Gaussian smearing of 0.2 eV. Each energy had a search for lower electronic states. rev-vdW-DF2's also tested for a magnet, and the other methods have spin only where it found one. In a bond or a structure the slab's atoms are marked (s) and the layer's (l), and z is from the slab's highest atom under the layer alone. Atoms count as bonded within 1.22 times the sum of their covalent radii plus 0.1 Å, and hollows of different stacking aren't told apart. Wavenumbers are with the slab held still, so by the reduced mass the stretch of a bond to one of its atoms is too low, by up to about half where that atom is much the lighter. The layer is held still too, so the stretch of a heavy atom's bond to one of its light atoms can be several times too low. The layer's copies are spectators, and whatever the equation names is added to them. Every structure has that same count, which stay whole on the slab but are arranged anew, and its energy is taken against the layer alone, as its own search arranged it, which needn't be the lowest way. What is added can squeeze the spectators into the rest of a small cell, which can cost more than on a wide face at this coverage. Only a metal atom that is added, bare or in a complex, may bond to spectators, and not if one of its ligands is their like. Any other bond to one counts as another species, and so as another step. Whether such a layer would form, or last at a process's temperature, isn't tested here.", "the_layer_alone_in_rev-vdW-DF2": {"copies_by_their_bonds": {"N to 3 Mo": 4, "N to 2 Mo": 1}}, "known_errors": ["Against 9 binding energies of H, O and small molecules on Ru, Rh and Ir, derived from measurements, the mean absolute error was 0.33 eV (29% of the mean size) in rev-vdW-DF2, 0.49 (43%) in r²SCAN+rVV10, 0.33 (29%) in optB88-vdW and 0.29 (25%) in RPBE. In rev-vdW-DF2, all of them were too strong. RPBE's error is mostly that of NH₃ and two alkanes, which it binds too weakly or not at all. In rev-vdW-DF2, 7 differences between them of over 0.2 eV (0.61 on average) were 25% off, and 100% had the right sign. So rev-vdW-DF2 missed our pass mark (0.2 eV and 25%, with differences under 50% off and 85% right in sign). Trends between faces are barely tested. No measured case had a halogen, a precursor or a large ligand, or was on Mo or a compound.", "That check is of clean faces. Among spectators only two values were checked, water's binding among O on Ru and CO's barrier to burning among O on Rh (with 0.44 of a layer, against the measured 0.5), and the mean absolute error was 0.18 eV (20% of the mean size) in rev-vdW-DF2, 0.33 (37%) in r²SCAN+rVV10, 0.18 (21%) in optB88-vdW and 0.27 (30%) in RPBE. These are too few for a pass.", "A lower arrangement may exist. A fragment that is no step's reactant has seldom had such a start.", "Of 161 random states and tops on covered faces, a search twice as long from another seed found one lower by over 0.1 eV for 29 (18%), by 1.12 eV at most, and only a higher one for 25. It found one for 1 of the 2 that had none.", "In 14 random cases with no spin in the narrower cells, VASP's r²SCAN+rVV10 gave the saddles' heights over their two ends within 0.008 eV of this program's on average (1.0% of their mean size), and 0.04 eV at worst."], "search": "The learned potential PET-MAD relaxed 65 starts, and then 32 changes to the lowest. Some were set aside, as it broke up (1 start). Another learned potential relaxed the lowest again. DFT relaxed 4 of the proposed structures.", "reaction": "HCOOH(g) → HCOOH*", "its_energy_eV": {"covered": {"rev-vdW-DF2": -1.41, "r²SCAN+rVV10": -1.69, "optB88-vdW": -1.47, "RPBE": 0.02, "range": "1.71 eV, 149% of their mean size (0.28 eV without RPBE)", "signs": "too near zero to tell"}, "clean": {"rev-vdW-DF2": -1.76, "r²SCAN+rVV10": -2.05, "optB88-vdW": -1.76, "RPBE": -1.07}}, "rise_from_the_clean_face_eV": {"rev-vdW-DF2": 0.35, "r²SCAN+rVV10": 0.36, "optB88-vdW": 0.29, "RPBE": 1.08, "range": "0.79 eV, 152% of their mean size (0.07 eV without RPBE)", "signs": "agree"}, "in_rev-vdW-DF2": {"bonded": "O to 3 Mo; C to 2 Mo; O to 1 Mo", "bonded_on_the_clean_face": "O to 1 Mo (×2); C to 2 Mo", "bonds_to_the_slab_Å": {"O1–Mo(s)": [2.17, 2.2, 2.22], "C2–Mo(s)": [2.31, 2.61], "O4–Mo(s)": [2.24]}, "own_bonds_Å": {"O1–C2": 1.45, "C2–H3": 1.1, "C2–O4": 1.46, "O4–H5": 0.99}, "bader_charge_e": -1.07, "bader_charges_e": {"O1": -1.12, "C2": 0.53, "H3": 0.05, "O4": -1.09, "H5": 0.56}, "work_function_eV": {"the_layer_alone": 3.49, "with_it": 3.41}, "wavenumbers_cm-1": "143 221 250 308 336 389 449 563 724 841 1105 1181 1259 2972 3440", "to_the_nearest_spectators_Å": ["H3–H(l) 1.96", "H3–H(l) 2.01", "H5–H(l) 2.23"], "structure_Å": "O1 0.00 0.00 0.27; C2 0.40 -1.18 1.01; H3 -0.33 -1.27 1.82; O4 1.71 -0.92 1.60; H5 1.85 0.05 1.71; Mo(s) 0.25 -1.14 -1.60; Mo(s) -1.87 0.49 -0.71; Mo(s) 0.71 1.78 -0.85; Mo(s) 0.34 -3.26 0.00; Mo(s) 2.87 -1.83 -0.08; H(l) -2.21 -0.75 2.03; H(l) -0.76 -2.11 3.60; H(l) 3.18 1.83 1.83"}, "notes": ["Some of the clean face's values are from a cell of another width."], "run_times": ["a search for a fragment's layers with the learned potential PET-MAD (225 atoms): 6,111 s on 16 vCPUs (AMD EPYC).", "anneals by molecular dynamics, and relaxations with a learned potential, and not DFT (169 atoms): 160 s on one shared H100.", "relaxations with a learned potential, and not DFT, 2 runs (169 to 174 atoms): 2 s each on one shared H100.", "rev-vdW-DF2 relaxation of a slab in our DFT code, 9 runs (169 to 174 atoms): 235 to 1,601 s each on 16 vCPUs (AMD EPYC, Intel Xeon).", "rev-vdW-DF2 single point on a slab in our DFT code, with a search for lower electronic states, 5 runs (169 to 174 atoms): 89 to 2,212 s each on 16 vCPUs (AMD EPYC, Intel Xeon).", "a search for a fragment's poses with the learned potential PET-MAD (104 atoms): 499 s on 16 vCPUs (Intel Xeon).", "a search for a fragment's poses among spectators with the learned potential PET-MAD (174 atoms): 1,106 s on 16 vCPUs (AMD EPYC).", "r²SCAN+rVV10 single point on a slab in our DFT code, with a search for lower electronic states, 3 runs (169 to 174 atoms): 309 to 481 s each on 16 vCPUs (AMD EPYC, Intel Xeon).", "optB88-vdW single point on a slab in our DFT code, with a search for lower electronic states, 3 runs (169 to 174 atoms): 103 to 136 s each on 16 vCPUs (AMD EPYC).", "RPBE single point on a slab in our DFT code, with a search for lower electronic states, 3 runs (169 to 174 atoms): 81 to 113 s each on 16 vCPUs (Intel Xeon).", "rev-vdW-DF2 force constants of an adsorbate by finite differences in our DFT code (174 atoms): 1,429 s on 16 vCPUs (AMD EPYC)."]}